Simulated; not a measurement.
{"material": "amorphous Zr₀.₉Si₀.₁O₁.₇₁N₀.₁₉ on monolayer WS₂", "family": "amorphous insulators on monolayer channels", "design": {"channel": "WS2", "host": "Zr", "guest": "Si", "share": 0.1, "nitrogen": 0.1}, "what": "one periodic stack of amorphous Zr₀.₉Si₀.₁O₁.₇₁N₀.₁₉ and monolayer WS₂, with two interfaces", "formula": "W12Zr35H8N8O70S24Si4", "method": "A stack is periodic, with one perfect trigonal prismatic sheet of 12 formula units between the two faces of a film of the insulator. The film was melted and quenched alone by the learned potential PET-MAD, with every mass set to 25 u, and four hydrogens on each face, which extra anions balance (two H₂O in an oxide). Restraints kept it within 21 Å, the anions apart, and each hydrogen on an anion near its face. That potential, with D3's dispersion, laid the sheet on the film and set the stack's height. Then r²SCAN+rVV10 relaxed its atoms for up to about eight steps at Γ, and r²SCAN at one other k-point lined up the sheet and the film's middle by the potentials at their atoms. The insulator's edges are medians over 6 cells of the glass alone, which PET-MAD quenched and r²SCAN relaxed. They are from PBE0 with 1/ε∞ of exact exchange, in one snapshot of PET-MAD's zero-point and 300 K vibrations. The sheet is cut from the 2H crystal, as r²SCAN+rVV10 relaxes that. Its edges are the free sheet's in HSE06, each moved as spin–orbit coupling moves r²SCAN's. The code is our DFT code, but for the crystal, the spin–orbit shifts and the glass's ε∞, which are VASP's.", "check_against_measurements": {"summary": "This method failed its check, against 20 barriers for holes by photoemission on MoS₂ and WS₂ of one or more layers. A change of insulator was 1.31 eV off (root mean square), where 0.5 was allowed and predicting no change gives 1.28. The values were 1.0 eV off, and the worst, one each of TiO₂ and ZnO, 2.5 eV. Three changes of channel on silica were 0.95 eV off, against 0.57. Six conduction edges by internal photoemission were from 0.4 eV too low to 1.4 eV too high. These figures are from before hydrogen was tethered to the anions in the melt. The channel's gap, which the barrier for electrons subtracts, is unchecked, as are the density, the permittivity and the bonds.", "properties": {}}, "caveats": ["The barriers rest on the dipoles of the film's faces, which the potential and the assumed amount of hydrogen set, and the standard errors leave that out. The potential feels no long-range field, and nothing keeps a film unpolarised. So a stack's barriers are for the film's middle, between faces whose own can differ by 2 eV. An insulator that is grown on a sheet may meet it quite differently, and its screening of the sheet's gap isn't included.", "A stack has a gap if r²SCAN gives it over 0.3 eV at its one k-point. The others are averaged in, and the mean is unsound if they are the majority.", "By our own rule, a cell is partly crystallised if its cations' strongest Bragg peak is over half a perfect crystal's. Glassy ones have 0.15 to 0.4 of it, and some lie between.", "The hybrid's gaps of these glasses can miss those of real films by about 2 eV either way. Silica's is 9.9 eV against a measured 8.9 (Afanas'ev and Stesmans, 2000).", "The quick quench leaves defects in some films, such as molecules of water, or silicon with under four anions."], "against_photoemission": "This very pair wasn't compared. In the check's ZrO₂ on monolayer WS₂, the barrier for holes is 0.57 eV below one group's measured value. Nitrogen moves the valence edge, and this design may miss by another amount.", "this_stack": {"electron_barrier_ev": 1.172, "hole_barrier_ev": 1.885, "r2scan_gap_at_one_k_point_ev": 2.422}, "mean_of_all_stacks": {"electron_barrier_ev": 1.427, "hole_barrier_ev": 1.63, "percent_with_a_gap": 100.0}, "partly_crystallised": false, "strongest_bragg_peak_of_the_cations": 0.29, "closest_pair_across_without_hydrogen": {"atoms": "S–N", "angstrom": 3.2}, "hydrogens_on_no_anion": 0, "oxygens_with_two_or_more_hydrogens": 0, "silicons_with_under_four_anions": 0, "quench_ps": 14.1, "structure_from_learned_potential": {"lattice_angstrom": [[10.97, 0.0, 0.0], [-5.485, 9.5, 0.0], [0.0, 0.0, 28.063]], "sites_fractional": [["W", 0.1604, 0.6653, 0.0509], ["S", 0.8263, 0.3321, 0.9963], ["S", 0.8276, 0.332, 0.1069], ["W", 0.3269, 0.9985, 0.0509], ["S", 0.9933, 0.6644, 0.9953], ["S", 0.9942, 0.6658, 0.1067], ["W", 0.161, 0.1653, 0.0505], ["S", 0.8272, 0.8315, 0.995], ["S", 0.827, 0.8322, 0.1062], ["W", 0.3269, 0.4987, 0.0507], ["S", 0.9938, 0.166, 0.9951], ["S", 0.9935, 0.1653, 0.1052], ["W", 0.4939, 0.8321, 0.0507], ["S", 0.16, 0.4986, 0.995], ["S", 0.1602, 0.4984, 0.1065], ["W", 0.4934, 0.3319, 0.0509], ["S", 0.1604, 0.9984, 0.9951], ["S", 0.1601, 0.9993, 0.1064], ["W", 0.6603, 0.6652, 0.0508], ["S", 0.3271, 0.3321, 0.9951], ["S", 0.3261, 0.3319, 0.1064], ["W", 0.826, 0.9977, 0.0504], ["S", 0.4938, 0.6655, 0.9949], ["S", 0.4937, 0.6655, 0.1064], ["W", 0.6598, 0.1649, 0.0512], ["S", 0.3271, 0.8321, 0.9952], ["S", 0.3273, 0.8321, 0.1065], ["W", 0.8268, 0.4988, 0.0514], ["S", 0.4938, 0.1654, 0.9954], ["S", 0.4931, 0.1655, 0.1067], ["W", 0.9937, 0.8316, 0.0508], ["S", 0.6606, 0.4982, 0.9953], ["S", 0.6596, 0.4989, 0.1067], ["W", 0.9938, 0.3328, 0.0507], ["S", 0.6603, 0.9994, 0.9951], ["S", 0.6606, 0.9984, 0.1065], ["O", 0.5003, 0.6435, 0.7393], ["Zr", 0.4001, 0.7109, 0.6915], ["O", 0.5717, 0.2936, 0.427], ["Zr", 0.8901, 0.7221, 0.5215], ["O", 0.7852, 0.2393, 0.4735], ["Zr", 0.2098, 0.4212, 0.7878], ["O", 0.2562, 0.3402, 0.6853], ["O", 0.2786, 0.6, 0.3642], ["O", 0.2768, 0.265, 0.5497], ["O", 0.4488, 0.5834, 0.6494], ["Zr", 0.257, 0.0111, 0.3274], ["O", 0.9638, 0.1389, 0.5269], ["O", 0.0959, 0.2894, 0.3247], ["O", 0.2971, 0.5425, 0.8414], ["O", 0.7285, 0.198, 0.3367], ["O", 0.9222, 0.431, 0.5891], ["Zr", 0.8131, 0.2194, 0.8222], ["Zr", 0.577, 0.9613, 0.5912], ["Zr", 0.3068, 0.391, 0.6124], ["O", 0.0547, 0.8455, 0.6936], ["O", 0.1793, 0.0765, 0.2786], ["O", 0.9083, 0.8677, 0.5733], ["O", 0.7268, 0.0125, 0.8256], ["Zr", 0.8419, 0.5291, 0.6305], ["O", 0.7056, 0.3312, 0.6581], ["O", 0.1808, 0.4456, 0.5758], ["Zr", 0.4923, 0.2051, 0.639], ["Zr", 0.8787, 0.7003, 0.7275], ["Zr", 0.5319, 0.712, 0.5032], ["Zr", 0.5462, 0.5153, 0.6994], ["Zr", 0.6512, 0.3127, 0.3613], ["Zr", 0.3515, 0.8981, 0.4953], ["O", 0.8166, 0.4632, 0.4006], ["O", 0.6325, 0.2406, 0.8221], ["Zr", 0.0744, 0.8631, 0.4268], ["O", 0.6811, 0.6532, 0.5015], ["Si", 0.4222, 0.9703, 0.7336], ["O", 0.0752, 0.8178, 0.3518], ["O", 0.4741, 0.3031, 0.7109], ["O", 0.4936, 0.3923, 0.621], ["O", 0.5817, 0.7156, 0.8404], ["O", 0.5581, 0.2636, 0.5631], ["O", 0.7499, 0.5984, 0.5801], ["N", 0.865, 0.3158, 0.8872], ["O", 0.0367, 0.7003, 0.6056], ["Zr", 0.6248, 0.3056, 0.7604], ["Zr", 0.5669, 0.4491, 0.5442], ["Zr", 0.1871, 0.4015, 0.3813], ["Zr", 0.6689, 0.5364, 0.435], ["O", 0.3188, 0.7628, 0.55], ["O", 0.0451, 0.9263, 0.493], ["O", 0.8801, 0.6996, 0.443], ["O", 0.5544, 0.1116, 0.7079], ["O", 0.8581, 0.0151, 0.2939], ["O", 0.7637, 0.1338, 0.6129], ["Zr", 0.2479, 0.4082, 0.504], ["O", 0.3449, 0.9116, 0.3009], ["O", 0.5847, 0.6744, 0.4241], ["O", 0.3305, 0.5751, 0.4638], ["Zr", 0.2595, 0.1565, 0.7328], ["N", 0.999, 0.3293, 0.6738], ["O", 0.3611, 0.382, 0.3817], ["Zr", 0.7773, 0.1955, 0.6878], ["Zr", 0.0508, 0.1533, 0.2736], ["Zr", 0.9128, 0.4634, 0.4637], ["N", 0.0832, 0.1894, 0.6162], ["N", 0.8264, 0.8414, 0.7549], ["O", 0.8032, 0.3011, 0.7502], ["Zr", 0.0979, 0.0587, 0.5566], ["Zr", 0.5971, 0.2189, 0.4956], ["Zr", 0.6476, 0.8468, 0.785], ["O", 0.6278, 0.4929, 0.3561], ["O", 0.0253, 0.6423, 0.5103], ["N", 0.7348, 0.4533, 0.4964], ["O", 0.5618, 0.874, 0.3512], ["Si", 0.0835, 0.509, 0.688], ["O", 0.382, 0.0923, 0.4755], ["O", 0.2849, 0.0999, 0.6627], ["O", 0.4313, 0.008, 0.6183], ["O", 0.4831, 0.8467, 0.4601], ["O", 0.5612, 0.8543, 0.6535], ["O", 0.847, 0.9321, 0.6601], ["N", 0.7456, 0.6365, 0.6704], ["O", 0.4596, 0.3978, 0.4764], ["O", 0.0185, 0.3003, 0.8062], ["Si", 0.0854, 0.2321, 0.6748], ["O", 0.8487, 0.0456, 0.4089], ["O", 0.3012, 0.3037, 0.7806], ["O", 0.3173, 0.8553, 0.6943], ["O", 0.3423, 0.0392, 0.7618], ["O", 0.4802, 0.8717, 0.7562], ["O", 0.1831, 0.0532, 0.3944], ["Zr", 0.3542, 0.2314, 0.4222], ["N", 0.0494, 0.1134, 0.7184], ["O", 0.1994, 0.6101, 0.647], ["Zr", 0.7536, 0.0339, 0.3469], ["O", 0.0072, 0.369, 0.4163], ["O", 0.0439, 0.406, 0.5075], ["Zr", 0.1222, 0.6005, 0.5666], ["O", 0.433, 0.5368, 0.549], ["O", 0.6972, 0.5148, 0.7551], ["Zr", 0.7324, 0.782, 0.6159], ["O", 0.2156, 0.8119, 0.4399], ["O", 0.5502, 0.0327, 0.5257], ["N", 0.6332, 0.8284, 0.5607], ["O", 0.2019, 0.9663, 0.5751], ["O", 0.1638, 0.2621, 0.4491], ["O", 0.9632, 0.5564, 0.6936], ["O", 0.4343, 0.1821, 0.3539], ["O", 0.0622, 0.2395, 0.2128], ["Zr", 0.1971, 0.8882, 0.6418], ["Zr", 0.9405, 0.1921, 0.4574], ["Zr", 0.45, 0.7288, 0.3994], ["O", 0.7731, 0.0394, 0.7272], ["Zr", 0.9615, 0.2642, 0.5811], ["O", 0.1923, 0.5465, 0.733], ["Si", 0.8818, 0.9776, 0.716], ["H", 0.4094, 0.8783, 0.3077], ["H", 0.0633, 0.7293, 0.341], ["H", 0.5288, 0.4679, 0.3525], ["H", 0.0452, 0.2386, 0.1792], ["H", 0.3992, 0.6019, 0.8453], ["H", 0.6094, 0.756, 0.8717], ["H", 0.7999, 0.338, 0.9059], ["H", 0.963, 0.3688, 0.9011]]}, "structure_after_r2scan": {"lattice_angstrom": [[10.97, 0.0, 0.0], [-5.485, 9.5, 0.0], [0.0, 0.0, 28.063]], "sites_fractional": [["W", 0.1058, 0.7263, 0.0179], ["S", 0.7719, 0.3928, 0.9621], ["S", 0.7721, 0.3924, 0.0736], ["W", 0.2723, 0.0595, 0.0177], ["S", 0.939, 0.7258, 0.9618], ["S", 0.939, 0.7263, 0.0738], ["W", 0.1056, 0.226, 0.0177], ["S", 0.7725, 0.893, 0.9618], ["S", 0.7724, 0.893, 0.0736], ["W", 0.2726, 0.5594, 0.0178], ["S", 0.9392, 0.2263, 0.9617], ["S", 0.939, 0.226, 0.0736], ["W", 0.4392, 0.8929, 0.0176], ["S", 0.1062, 0.5599, 0.9623], ["S", 0.1057, 0.5593, 0.0737], ["W", 0.4387, 0.3927, 0.0177], ["S", 0.1056, 0.0595, 0.9617], ["S", 0.1057, 0.0594, 0.0737], ["W", 0.6054, 0.7261, 0.0178], ["S", 0.2719, 0.3927, 0.9616], ["S", 0.2723, 0.3926, 0.0737], ["W", 0.7723, 0.0596, 0.0176], ["S", 0.4389, 0.7261, 0.9617], ["S", 0.439, 0.7263, 0.0737], ["W", 0.6053, 0.2257, 0.0176], ["S", 0.2722, 0.8927, 0.9618], ["S", 0.2727, 0.8932, 0.0736], ["W", 0.7723, 0.5596, 0.0179], ["S", 0.4388, 0.2261, 0.9617], ["S", 0.439, 0.2261, 0.0735], ["W", 0.9392, 0.8928, 0.0177], ["S", 0.6057, 0.5594, 0.9619], ["S", 0.6053, 0.5594, 0.0737], ["W", 0.9391, 0.3927, 0.0177], ["S", 0.6059, 0.0594, 0.9615], ["S", 0.6057, 0.0595, 0.0735], ["O", 0.4803, 0.5958, 0.7514], ["Zr", 0.4176, 0.6929, 0.7026], ["O", 0.5825, 0.2719, 0.437], ["Zr", 0.902, 0.6951, 0.5345], ["O", 0.7949, 0.2142, 0.4836], ["Zr", 0.2661, 0.43, 0.7927], ["O", 0.2771, 0.3222, 0.6963], ["O", 0.2838, 0.5694, 0.3744], ["O", 0.2851, 0.2431, 0.5584], ["O", 0.4584, 0.5631, 0.659], ["Zr", 0.264, 0.9874, 0.3387], ["O", 0.9739, 0.1159, 0.5382], ["O", 0.0975, 0.2645, 0.3299], ["O", 0.3242, 0.54, 0.8503], ["O", 0.7358, 0.1698, 0.3501], ["O", 0.9345, 0.4101, 0.5997], ["Zr", 0.8703, 0.2416, 0.824], ["Zr", 0.593, 0.9425, 0.6013], ["Zr", 0.3188, 0.3705, 0.6214], ["O", 0.0616, 0.8088, 0.7068], ["O", 0.1829, 0.0503, 0.2899], ["O", 0.9115, 0.8438, 0.5833], ["O", 0.7877, 0.0325, 0.84], ["Zr", 0.8483, 0.5056, 0.6406], ["O", 0.7138, 0.3034, 0.6637], ["O", 0.1935, 0.4301, 0.5871], ["Zr", 0.4986, 0.176, 0.6488], ["Zr", 0.8772, 0.6736, 0.7402], ["Zr", 0.5472, 0.6888, 0.5133], ["Zr", 0.5444, 0.4814, 0.7113], ["Zr", 0.6597, 0.2889, 0.3712], ["Zr", 0.3704, 0.8734, 0.5022], ["O", 0.8258, 0.4408, 0.411], ["O", 0.6716, 0.23, 0.8345], ["Zr", 0.0883, 0.8367, 0.439], ["O", 0.6946, 0.63, 0.5119], ["Si", 0.45, 0.957, 0.7475], ["O", 0.084, 0.7934, 0.3633], ["O", 0.4909, 0.2752, 0.7181], ["O", 0.499, 0.3635, 0.6308], ["O", 0.6082, 0.7214, 0.8538], ["O", 0.5605, 0.2345, 0.572], ["O", 0.752, 0.5735, 0.5918], ["N", 0.9553, 0.4239, 0.8633], ["O", 0.0354, 0.6787, 0.6105], ["Zr", 0.6311, 0.2787, 0.7745], ["Zr", 0.5751, 0.4231, 0.5543], ["Zr", 0.1879, 0.3696, 0.3881], ["Zr", 0.6836, 0.5153, 0.4449], ["O", 0.3244, 0.7436, 0.5585], ["O", 0.0674, 0.8971, 0.5071], ["O", 0.8925, 0.6774, 0.4546], ["O", 0.5773, 0.0916, 0.7184], ["O", 0.8633, 0.9856, 0.3043], ["O", 0.7819, 0.1121, 0.6231], ["Zr", 0.2587, 0.3856, 0.5135], ["O", 0.3574, 0.893, 0.3123], ["O", 0.5953, 0.6462, 0.4329], ["O", 0.3444, 0.5569, 0.4752], ["Zr", 0.2806, 0.1373, 0.7449], ["N", 0.021, 0.3152, 0.6825], ["O", 0.3634, 0.3543, 0.3901], ["Zr", 0.7945, 0.1809, 0.6965], ["Zr", 0.0515, 0.1219, 0.2805], ["Zr", 0.9226, 0.4371, 0.4731], ["N", 0.1016, 0.1717, 0.6275], ["N", 0.8385, 0.8254, 0.7666], ["O", 0.8172, 0.2933, 0.757], ["Zr", 0.1043, 0.0326, 0.5696], ["Zr", 0.6079, 0.1958, 0.5052], ["Zr", 0.6886, 0.8657, 0.803], ["O", 0.6388, 0.4711, 0.3667], ["O", 0.0362, 0.6154, 0.518], ["N", 0.7455, 0.428, 0.5077], ["O", 0.569, 0.8466, 0.3621], ["Si", 0.0974, 0.4948, 0.6962], ["O", 0.3949, 0.0657, 0.484], ["O", 0.3012, 0.0627, 0.6799], ["O", 0.4441, 0.9774, 0.6299], ["O", 0.5045, 0.8256, 0.4688], ["O", 0.5855, 0.8335, 0.6644], ["O", 0.8644, 0.9094, 0.6717], ["N", 0.7465, 0.6098, 0.6824], ["O", 0.4692, 0.3744, 0.4859], ["O", 0.0677, 0.2998, 0.8039], ["Si", 0.1052, 0.2148, 0.6865], ["O", 0.8602, 0.0199, 0.4198], ["O", 0.3511, 0.3038, 0.7876], ["O", 0.3378, 0.838, 0.7111], ["O", 0.3864, 0.0403, 0.7775], ["O", 0.5132, 0.8638, 0.7708], ["O", 0.1935, 0.0272, 0.4061], ["Zr", 0.3645, 0.2102, 0.432], ["N", 0.0715, 0.0929, 0.729], ["O", 0.2078, 0.6121, 0.6556], ["Zr", 0.762, 0.006, 0.3583], ["O", 0.0139, 0.3414, 0.4261], ["O", 0.0555, 0.3795, 0.5175], ["Zr", 0.1311, 0.5803, 0.5755], ["O", 0.4434, 0.5123, 0.5589], ["O", 0.6974, 0.4879, 0.767], ["Zr", 0.7367, 0.7579, 0.629], ["O", 0.2315, 0.7849, 0.448], ["O", 0.5645, 0.0097, 0.5358], ["N", 0.6392, 0.8026, 0.5715], ["O", 0.2096, 0.9542, 0.5968], ["O", 0.173, 0.2392, 0.4586], ["O", 0.9687, 0.5297, 0.7018], ["O", 0.4427, 0.16, 0.3647], ["O", 0.0538, 0.1866, 0.2164], ["Zr", 0.2048, 0.8494, 0.6568], ["Zr", 0.95, 0.1663, 0.4686], ["Zr", 0.4574, 0.6975, 0.4095], ["O", 0.8018, 0.0341, 0.7382], ["Zr", 0.9782, 0.2464, 0.592], ["O", 0.2123, 0.537, 0.7391], ["Si", 0.9013, 0.9607, 0.7268], ["H", 0.4223, 0.8615, 0.3213], ["H", 0.0693, 0.7047, 0.3514], ["H", 0.5428, 0.4514, 0.361], ["H", 0.0387, 0.2174, 0.1863], ["H", 0.4244, 0.6026, 0.8575], ["H", 0.6406, 0.7362, 0.8864], ["H", 0.898, 0.4553, 0.8825], ["H", 0.0598, 0.4894, 0.8685]]}, "definitions": "The barrier for holes is the channel's valence edge less the insulator's, and that for electrons is the insulator's conduction edge less the channel's. By our own rule, the glass's valence edge passes over one filled level for every 20 anions, which in oxides usually puts it 0.2 to 0.7 eV under the highest, and with nitrogen can put it further. Its conduction edge passes over up to as many empty levels that are spread over fewer than ten atoms.", "run_times": ["r²SCAN and HSE06 on the channel in our DFT code, 2 runs (3 to 12 atoms): 22 to 28 s each on 16 vCPUs (AMD EPYC, Intel Xeon).", "melt, quench and vibrations of the glass with PET-MAD, 6 runs (102 atoms): 2,022 to 2,582 s each on 4 vCPUs (AMD EPYC).", "r²SCAN relaxation of the glass in our DFT code, 6 runs (102 atoms): 144 to 319 s each on 16 vCPUs (AMD EPYC, Intel Xeon).", "levels of the glass in our DFT code, once with HSE06 and twice with dielectric-dependent PBE0, 6 runs (102 atoms): 202 to 369 s each on 16 vCPUs (AMD EPYC).", "melt and quench of the film with PET-MAD, 16 runs (125 atoms): 2,022 to 3,255 s each on 4 vCPUs (AMD EPYC).", "relaxation of the sheet on the film with PET-MAD and D3, 16 runs (161 atoms): 455 to 691 s each on 4 vCPUs (AMD EPYC).", "r²SCAN+rVV10 relaxation of the stack in our DFT code, 16 runs (161 atoms): 67 to 342 s each on 16 vCPUs (AMD EPYC, Intel Xeon)."]}